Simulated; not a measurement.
{"material": "amorphous Ca₀.₇Ti₀.₃O₁.₃ on GaN", "family": "amorphous insulators on GaN and silicon carbide", "design": {"channel": "GaN", "host": "Ca", "guest": "Ti", "share": 0.3, "nitrogen": 0}, "what": "one periodic stack of amorphous Ca₀.₇Ti₀.₃O₁.₃ and GaN(0001), with two interfaces", "formula": "Ca35Ga120Ti15H18N120O74", "method": "Quenched from the melt with the learned potential PET-MAD, and partly relaxed in r²SCAN with the channel's inner planes held. The barriers use this stack's line-up, HSE06 edges for the channel, and dielectric-dependent PBE0 edges for the vibrating glass. The channel is two mirrored halves, whose backs are capped with hydrogen and face each other across a gap.", "check_against_measurements": {"summary": "Barriers for holes were compared with 18 photoemission values from three groups, mostly of simple oxides on GaN. A change of insulator within one group's values was 0.63 eV off, against 1.03 eV for predicting no change, but among the metal oxides alone it was hardly better than predicting no change. Barriers for electrons failed the same check (1.6 eV off, no better than no change), and oxynitrides, the interface's own dipole and the other properties are unchecked.", "properties": {"barrier for holes": {"bar": "missed, with an error in a change of 0.63 eV, where 0.5 was allowed and predicting no change gives 1.03", "least_change_taken_as_resolved": "0.65 eV"}}, "failed": {"barrier for electrons": "an error in a change of 1.63 eV, against a bar of 0.50 and 1.60 for predicting no change"}}, "known_limit": "Against 12 measured cases on GaN and SiC, ten of this method's conduction edges were within about 0.8 eV, as often high as low. MgO's was about 3 eV too low, and that of an oxide of Al and Ti 1.5 eV too high. So a change in the barrier for electrons between insulators was no better than predicting none.", "caveats": ["By our own rule, a cell is partly crystallised if its cations' strongest Bragg peak is over half a perfect crystal's. Glassy ones have 0.15 to 0.4 of it, and some lie between.", "The hybrid's gaps of these glasses can miss those of real films by about 2 eV either way. Silica's is 9.9 eV against a measured 8.9 (Afanas'ev and Stesmans, 2000), and MgO's barriers on GaN are 2.3 eV for holes and 0.1 for electrons, against a measured 1.2 and 2.8 (Supardan and colleagues, 2019)."], "quench_ps": 13.8, "partly_crystallised": false, "strongest_bragg_peak_of_the_cations": 0.305, "barriers_ev": {"electrons": 1.937, "holes": 0.671}, "r2scan_gap_at_one_k_point_ev": 1.527, "largest_force_left_ev_angstrom": 0.194, "structure_from_learned_potential": {"lattice_angstrom": [[9.567, 5.524, 0.0], [-9.567, 5.524, 0.0], [0.0, 0.0, 49.338]], "sites_fractional": [["Ga", 0.9986, 0.5002, 0.5672], ["Ga", 0.1686, 0.8366, 0.5656], ["Ga", 0.0005, 0.0034, 0.5613], ["Ga", 0.1645, 0.3346, 0.57], ["Ga", 0.3322, 0.6659, 0.5701], ["Ga", 0.335, 0.1657, 0.5702], ["Ga", 0.4931, 0.4964, 0.5716], ["Ga", 0.6626, 0.8338, 0.5701], ["Ga", 0.506, 0.0036, 0.5693], ["Ga", 0.6662, 0.3363, 0.5706], ["Ga", 0.8267, 0.6681, 0.5681], ["Ga", 0.8335, 0.1718, 0.5687], ["N", 0.1663, 0.6668, 0.5552], ["N", 0.3371, 0.0013, 0.5555], ["N", 0.1685, 0.169, 0.5555], ["N", 0.3311, 0.4998, 0.5561], ["N", 0.4985, 0.8332, 0.5559], ["N", 0.4994, 0.3347, 0.5564], ["N", 0.661, 0.6668, 0.5568], ["N", 0.8313, 0.0013, 0.556], ["N", 0.6682, 0.1714, 0.5556], ["N", 0.8321, 0.5038, 0.5558], ["N", 0.9969, 0.8338, 0.5549], ["N", 0.9987, 0.3346, 0.5554], ["Ga", 0.1674, 0.6659, 0.5158], ["Ga", 0.3352, 0.0013, 0.5161], ["Ga", 0.1697, 0.1695, 0.5156], ["Ga", 0.3338, 0.5004, 0.5168], ["Ga", 0.4991, 0.8331, 0.5165], ["Ga", 0.5005, 0.3342, 0.517], ["Ga", 0.6646, 0.666, 0.5168], ["Ga", 0.8307, 0.9999, 0.5155], ["Ga", 0.6664, 0.1677, 0.5163], ["Ga", 0.8325, 0.4996, 0.5162], ["Ga", 0.9992, 0.8316, 0.5148], ["Ga", 0.0002, 0.3333, 0.516], ["N", 0.0, 0.5, 0.5031], ["N", 0.1667, 0.8333, 0.5031], ["N", 0.0, 0.0, 0.5031], ["N", 0.1667, 0.3333, 0.5031], ["N", 0.3333, 0.6667, 0.5031], ["N", 0.3333, 0.1667, 0.5031], ["N", 0.5, 0.5, 0.5031], ["N", 0.6667, 0.8333, 0.5031], ["N", 0.5, 0.0, 0.5031], ["N", 0.6667, 0.3333, 0.5031], ["N", 0.8333, 0.6667, 0.5031], ["N", 0.8333, 0.1667, 0.5031], ["Ga", 0.0, 0.5, 0.4634], ["Ga", 0.1667, 0.8333, 0.4634], ["Ga", 0.0, 0.0, 0.4634], ["Ga", 0.1667, 0.3333, 0.4634], ["Ga", 0.3333, 0.6667, 0.4634], ["Ga", 0.3333, 0.1667, 0.4634], ["Ga", 0.5, 0.5, 0.4634], ["Ga", 0.6667, 0.8333, 0.4634], ["Ga", 0.5, 0.0, 0.4634], ["Ga", 0.6667, 0.3333, 0.4634], ["Ga", 0.8333, 0.6667, 0.4634], ["Ga", 0.8333, 0.1667, 0.4634], ["N", 0.1667, 0.6667, 0.4504], ["N", 0.3333, 1.0, 0.4504], ["N", 0.1667, 0.1667, 0.4504], ["N", 0.3333, 0.5, 0.4504], ["N", 0.5, 0.8333, 0.4504], ["N", 0.5, 0.3333, 0.4504], ["N", 0.6667, 0.6667, 0.4504], ["N", 0.8333, 1.0, 0.4504], ["N", 0.6667, 0.1667, 0.4504], ["N", 0.8333, 0.5, 0.4504], ["N", 0.0, 0.8333, 0.4504], ["N", 1.0, 0.3333, 0.4504], ["Ga", 0.1667, 0.6667, 0.4108], ["Ga", 0.3333, 1.0, 0.4108], ["Ga", 0.1667, 0.1667, 0.4108], ["Ga", 0.3333, 0.5, 0.4108], ["Ga", 0.5, 0.8333, 0.4108], ["Ga", 0.5, 0.3333, 0.4108], ["Ga", 0.6667, 0.6667, 0.4108], ["Ga", 0.8333, 1.0, 0.4108], ["Ga", 0.6667, 0.1667, 0.4108], ["Ga", 0.8333, 0.5, 0.4108], ["Ga", 0.0, 0.8333, 0.4108], ["Ga", 1.0, 0.3333, 0.4108], ["N", 0.0, 0.5, 0.3978], ["N", 0.1667, 0.8333, 0.3978], ["N", 0.0, 0.0, 0.3978], ["N", 0.1667, 0.3333, 0.3978], ["N", 0.3333, 0.6667, 0.3978], ["N", 0.3333, 0.1667, 0.3978], ["N", 0.5, 0.5, 0.3978], ["N", 0.6667, 0.8333, 0.3978], ["N", 0.5, 0.0, 0.3978], ["N", 0.6667, 0.3333, 0.3978], ["N", 0.8333, 0.6667, 0.3978], ["N", 0.8333, 0.1667, 0.3978], ["Ga", 0.0, 0.5, 0.3581], ["Ga", 0.1667, 0.8333, 0.3581], ["Ga", 0.0, 0.0, 0.3581], ["Ga", 0.1667, 0.3333, 0.3581], ["Ga", 0.3333, 0.6667, 0.3581], ["Ga", 0.3333, 0.1667, 0.3581], ["Ga", 0.5, 0.5, 0.3581], ["Ga", 0.6667, 0.8333, 0.3581], ["Ga", 0.5, 0.0, 0.3581], ["Ga", 0.6667, 0.3333, 0.3581], ["Ga", 0.8333, 0.6667, 0.3581], ["Ga", 0.8333, 0.1667, 0.3581], ["N", 0.1667, 0.6667, 0.3451], ["N", 0.3333, 1.0, 0.3451], ["N", 0.1667, 0.1667, 0.3451], ["N", 0.3333, 0.5, 0.3451], ["N", 0.5, 0.8333, 0.3451], ["N", 0.5, 0.3333, 0.3451], ["N", 0.6667, 0.6667, 0.3451], ["N", 0.8333, 1.0, 0.3451], ["N", 0.6667, 0.1667, 0.3451], ["N", 0.8333, 0.5, 0.3451], ["N", 0.0, 0.8333, 0.3451], ["N", 1.0, 0.3333, 0.3451], ["H", 0.3333, 1.0, 0.3245], ["H", 0.1667, 0.1667, 0.3245], ["H", 0.3333, 0.5, 0.3245], ["H", 0.5, 0.8333, 0.3245], ["H", 0.6667, 0.6667, 0.3245], ["H", 0.6667, 0.1667, 0.3245], ["H", 0.8333, 0.5, 0.3245], ["H", 0.0, 0.8333, 0.3245], ["H", 1.0, 0.3333, 0.3245], ["Ga", 0.0018, 0.4971, 0.9987], ["Ga", 0.1697, 0.8314, 0.9982], ["Ga", 0.9988, 0.9947, 0.007], ["Ga", 0.1653, 0.3273, 0.998], ["Ga", 0.3308, 0.6633, 0.9996], ["Ga", 0.3376, 0.1606, 0.9999], ["Ga", 0.4999, 0.4978, 0.0007], ["Ga", 0.6604, 0.8238, 0.0], ["Ga", 0.5007, 0.9962, 0.9982], ["Ga", 0.6673, 0.3305, 0.0065], ["Ga", 0.8304, 0.6667, 0.0009], ["Ga", 0.8416, 0.1662, 0.9987], ["N", 0.1662, 0.6644, 0.0128], ["N", 0.3357, 0.9953, 0.0134], ["N", 0.1684, 0.1627, 0.0127], ["N", 0.33, 0.4937, 0.0125], ["N", 0.4979, 0.8295, 0.013], ["N", 0.501, 0.3325, 0.0139], ["N", 0.6641, 0.662, 0.0142], ["N", 0.8294, 0.9927, 0.0132], ["N", 0.6719, 0.1644, 0.0122], ["N", 0.834, 0.5002, 0.0128], ["N", 0.0013, 0.8292, 0.0137], ["N", 0.0031, 0.331, 0.0129], ["Ga", 0.1672, 0.6668, 0.052], ["Ga", 0.3336, 0.9986, 0.0522], ["Ga", 0.1687, 0.1685, 0.053], ["Ga", 0.3324, 0.4995, 0.0521], ["Ga", 0.499, 0.8326, 0.0523], ["Ga", 0.499, 0.3337, 0.0535], ["Ga", 0.6662, 0.6663, 0.0531], ["Ga", 0.831, 0.9989, 0.0532], ["Ga", 0.667, 0.1641, 0.0528], ["Ga", 0.8354, 0.5015, 0.053], ["Ga", 0.0011, 0.8315, 0.0534], ["Ga", 0.0009, 0.3335, 0.0521], ["N", 0.0, 0.5, 0.0656], ["N", 0.1667, 0.8333, 0.0656], ["N", 0.0, 0.0, 0.0656], ["N", 0.1667, 0.3333, 0.0656], ["N", 0.3333, 0.6667, 0.0656], ["N", 0.3333, 0.1667, 0.0656], ["N", 0.5, 0.5, 0.0656], ["N", 0.6667, 0.8333, 0.0656], ["N", 0.5, 0.0, 0.0656], ["N", 0.6667, 0.3333, 0.0656], ["N", 0.8333, 0.6667, 0.0656], ["N", 0.8333, 0.1667, 0.0656], ["Ga", 0.0, 0.5, 0.1053], ["Ga", 0.1667, 0.8333, 0.1053], ["Ga", 0.0, 0.0, 0.1053], ["Ga", 0.1667, 0.3333, 0.1053], ["Ga", 0.3333, 0.6667, 0.1053], ["Ga", 0.3333, 0.1667, 0.1053], ["Ga", 0.5, 0.5, 0.1053], ["Ga", 0.6667, 0.8333, 0.1053], ["Ga", 0.5, 0.0, 0.1053], ["Ga", 0.6667, 0.3333, 0.1053], ["Ga", 0.8333, 0.6667, 0.1053], ["Ga", 0.8333, 0.1667, 0.1053], ["N", 0.1667, 0.6667, 0.1183], ["N", 0.3333, 1.0, 0.1183], ["N", 0.1667, 0.1667, 0.1183], ["N", 0.3333, 0.5, 0.1183], ["N", 0.5, 0.8333, 0.1183], ["N", 0.5, 0.3333, 0.1183], ["N", 0.6667, 0.6667, 0.1183], ["N", 0.8333, 1.0, 0.1183], ["N", 0.6667, 0.1667, 0.1183], ["N", 0.8333, 0.5, 0.1183], ["N", 0.0, 0.8333, 0.1183], ["N", 1.0, 0.3333, 0.1183], ["Ga", 0.1667, 0.6667, 0.1579], ["Ga", 0.3333, 1.0, 0.1579], ["Ga", 0.1667, 0.1667, 0.1579], ["Ga", 0.3333, 0.5, 0.1579], ["Ga", 0.5, 0.8333, 0.1579], ["Ga", 0.5, 0.3333, 0.1579], ["Ga", 0.6667, 0.6667, 0.1579], ["Ga", 0.8333, 1.0, 0.1579], ["Ga", 0.6667, 0.1667, 0.1579], ["Ga", 0.8333, 0.5, 0.1579], ["Ga", 0.0, 0.8333, 0.1579], ["Ga", 1.0, 0.3333, 0.1579], ["N", 0.0, 0.5, 0.1709], ["N", 0.1667, 0.8333, 0.1709], ["N", 0.0, 0.0, 0.1709], ["N", 0.1667, 0.3333, 0.1709], ["N", 0.3333, 0.6667, 0.1709], ["N", 0.3333, 0.1667, 0.1709], ["N", 0.5, 0.5, 0.1709], ["N", 0.6667, 0.8333, 0.1709], ["N", 0.5, 0.0, 0.1709], ["N", 0.6667, 0.3333, 0.1709], ["N", 0.8333, 0.6667, 0.1709], ["N", 0.8333, 0.1667, 0.1709], ["Ga", 0.0, 0.5, 0.2106], ["Ga", 0.1667, 0.8333, 0.2106], ["Ga", 0.0, 0.0, 0.2106], ["Ga", 0.1667, 0.3333, 0.2106], ["Ga", 0.3333, 0.6667, 0.2106], ["Ga", 0.3333, 0.1667, 0.2106], ["Ga", 0.5, 0.5, 0.2106], ["Ga", 0.6667, 0.8333, 0.2106], ["Ga", 0.5, 0.0, 0.2106], ["Ga", 0.6667, 0.3333, 0.2106], ["Ga", 0.8333, 0.6667, 0.2106], ["Ga", 0.8333, 0.1667, 0.2106], ["N", 0.1667, 0.6667, 0.2235], ["N", 0.3333, 1.0, 0.2235], ["N", 0.1667, 0.1667, 0.2235], ["N", 0.3333, 0.5, 0.2235], ["N", 0.5, 0.8333, 0.2235], ["N", 0.5, 0.3333, 0.2235], ["N", 0.6667, 0.6667, 0.2235], ["N", 0.8333, 1.0, 0.2235], ["N", 0.6667, 0.1667, 0.2235], ["N", 0.8333, 0.5, 0.2235], ["N", 0.0, 0.8333, 0.2235], ["N", 1.0, 0.3333, 0.2235], ["H", 0.3333, 1.0, 0.2442], ["H", 0.1667, 0.1667, 0.2442], ["H", 0.3333, 0.5, 0.2442], ["H", 0.5, 0.8333, 0.2442], ["H", 0.6667, 0.6667, 0.2442], ["H", 0.6667, 0.1667, 0.2442], ["H", 0.8333, 0.5, 0.2442], ["H", 0.0, 0.8333, 0.2442], ["H", 1.0, 0.3333, 0.2442], ["O", 0.326, 0.6688, 0.6073], ["O", 0.2859, 0.4975, 0.6703], ["O", 0.8342, 0.2955, 0.7215], ["Ca", 0.0598, 0.753, 0.8072], ["O", 0.2612, 0.711, 0.8069], ["Ca", 0.2968, 0.297, 0.6308], ["O", 0.3532, 0.5022, 0.9179], ["O", 0.4844, 0.4937, 0.6086], ["O", 0.6363, 0.7919, 0.9633], ["O", 0.8754, 0.1465, 0.9634], ["Ca", 0.0189, 0.9977, 0.7198], ["O", 0.9869, 0.2378, 0.9119], ["O", 0.4043, 0.1391, 0.8977], ["Ti", 0.9744, 0.4787, 0.8739], ["O", 0.0729, 0.9727, 0.6795], ["Ca", 0.4015, 0.6932, 0.7049], ["O", 0.4654, 0.5503, 0.7257], ["O", 0.1483, 0.3257, 0.6061], ["O", 0.4489, 0.8096, 0.6613], ["O", 0.8397, 0.8063, 0.7544], ["O", 0.4404, 0.7951, 0.7514], ["O", 0.7592, 0.8481, 0.8633], ["O", 0.0903, 0.2633, 0.712], ["Ca", 0.129, 0.467, 0.9331], ["O", 0.52, 0.9999, 0.962], ["O", 0.9903, 0.63, 0.768], ["O", 0.8203, 0.0085, 0.6511], ["Ti", 0.616, 0.83, 0.8825], ["Ca", 0.5036, 0.1791, 0.6326], ["Ti", 0.2292, 0.0949, 0.8866], ["Ca", 0.9963, 0.1964, 0.8644], ["Ti", 0.9958, 0.6738, 0.6163], ["O", 0.5306, 0.01, 0.6064], ["Ca", 0.8411, 0.1461, 0.6868], ["O", 0.3702, 0.9933, 0.7702], ["Ca", 0.6166, 0.6585, 0.8313], ["O", 0.6699, 0.8538, 0.6075], ["O", 0.0415, 0.5719, 0.9049], ["Ca", 0.4814, 0.8979, 0.7945], ["Ti", 0.4663, 0.6284, 0.944], ["O", 0.4502, 0.3213, 0.6623], ["Ti", 0.7087, 0.0201, 0.6261], ["O", 0.3317, 0.6448, 0.9618], ["O", 0.301, 0.4885, 0.8266], ["Ti", 0.7699, 0.1465, 0.8078], ["Ca", 0.3434, 0.3038, 0.8229], ["Ca", 0.3384, 0.1433, 0.6918], ["Ca", 0.2302, 0.7674, 0.745], ["Ca", 0.892, 0.9301, 0.7976], ["O", 0.462, 0.7052, 0.8639], ["Ca", 0.3478, 0.0004, 0.9398], ["O", 0.7637, 0.5314, 0.7246], ["O", 0.3523, 0.2591, 0.7808], ["O", 0.0064, 0.6128, 0.8482], ["Ca", 0.8793, 0.8465, 0.6514], ["O", 0.1596, 0.2964, 0.9606], ["O", 0.8842, 0.956, 0.9341], ["Ca", 0.3449, 0.4633, 0.8726], ["O", 0.1128, 0.9729, 0.7905], ["O", 0.3648, 0.9053, 0.7079], ["O", 0.1559, 0.1175, 0.9192], ["Ca", 0.5986, 0.7316, 0.753], ["O", 0.622, 0.9892, 0.8939], ["O", 0.1658, 0.8382, 0.9619], ["Ca", 0.9888, 0.6637, 0.9398], ["O", 0.9947, 0.5123, 0.6057], ["O", 0.668, 0.6676, 0.6618], ["O", 0.8481, 0.7069, 0.9106], ["Ca", 0.5057, 0.675, 0.6347], ["Ca", 0.8316, 0.3373, 0.6365], ["Ca", 0.5889, 0.1452, 0.8705], ["O", 0.9973, 0.3622, 0.6659], ["O", 0.3774, 0.1751, 0.9648], ["Ca", 0.1589, 0.4886, 0.6308], ["O", 0.9943, 0.4936, 0.9628], ["Ti", 0.2685, 0.081, 0.7692], ["O", 0.8301, 0.6946, 0.9645], ["O", 0.8295, 0.3276, 0.7977], ["O", 0.655, 0.1125, 0.6549], ["Ca", 0.5575, 0.0416, 0.7392], ["O", 0.3644, 0.0036, 0.6608], ["O", 0.6079, 0.0746, 0.8281], ["O", 0.1466, 0.8267, 0.603], ["O", 0.2223, 0.2256, 0.864], ["O", 0.5525, 0.2272, 0.7139], ["O", 0.2323, 0.1186, 0.735], ["Ti", 0.0146, 0.1493, 0.938], ["Ti", 0.3154, 0.5821, 0.796], ["Ca", 0.5694, 0.5025, 0.6924], ["O", 0.1416, 0.9285, 0.8714], ["Ca", 0.2463, 0.6613, 0.8507], ["O", 0.5103, 0.6859, 0.7951], ["Ca", 0.336, 0.8583, 0.6256], ["O", 0.8297, 0.1688, 0.6062], ["O", 0.8447, 0.7184, 0.8206], ["Ca", 0.2875, 0.3553, 0.7438], ["Ti", 0.7295, 0.3627, 0.7069], ["O", 0.4964, 0.5035, 0.963], ["O", 0.0486, 0.7985, 0.7243], ["Ti", 0.5009, 0.969, 0.6791], ["O", 0.609, 0.7392, 0.9155], ["Ca", 0.6556, 0.4993, 0.6347], ["Ca", 0.3535, 0.3074, 0.9369], ["Ti", 0.8996, 0.6844, 0.7437], ["Ca", 0.1529, 0.8246, 0.6836], ["O", 0.9052, 0.1178, 0.8232], ["Ca", 0.7625, 0.4536, 0.8268], ["O", 0.8405, 0.6832, 0.6067], ["O", 0.635, 0.9749, 0.7037], ["Ti", 0.13, 0.4208, 0.6923], ["O", 0.7963, 0.3415, 0.8666], ["O", 0.7116, 0.0237, 0.7793], ["O", 0.0105, 0.6839, 0.6512], ["O", 0.1622, 0.5702, 0.7142], ["O", 0.6796, 0.3488, 0.6074], ["O", 0.1126, 0.4362, 0.8679], ["Ca", 0.9732, 0.4108, 0.7589], ["O", 0.3291, 0.1511, 0.6063], ["Ca", 0.9185, 0.7668, 0.867], ["Ca", 0.6851, 0.9973, 0.9389], ["Ti", 0.7805, 0.7697, 0.9358], ["O", 0.1985, 0.4598, 0.7712], ["O", 0.552, 0.4387, 0.8408], ["O", 0.7383, 0.4053, 0.6714]]}, "structure_after_r2scan": {"lattice_angstrom": [[9.567, 5.524, 0.0], [-9.567, 5.524, 0.0], [0.0, 0.0, 49.338]], "sites_fractional": [["Ga", 0.9982, 0.5005, 0.5666], ["Ga", 0.1691, 0.8368, 0.5647], ["Ga", 0.0008, 0.0043, 0.5618], ["Ga", 0.1643, 0.3369, 0.5705], ["Ga", 0.3324, 0.6668, 0.5704], ["Ga", 0.3337, 0.167, 0.5702], ["Ga", 0.4937, 0.4975, 0.5717], ["Ga", 0.663, 0.8349, 0.5705], ["Ga", 0.5044, 0.0033, 0.5695], ["Ga", 0.6661, 0.3366, 0.5707], ["Ga", 0.8293, 0.6691, 0.57], ["Ga", 0.8323, 0.1716, 0.5686], ["N", 0.1666, 0.6668, 0.5548], ["N", 0.3371, 0.003, 0.5553], ["N", 0.1678, 0.1708, 0.5557], ["N", 0.3318, 0.5011, 0.5562], ["N", 0.4993, 0.834, 0.556], ["N", 0.4995, 0.3355, 0.5565], ["N", 0.6641, 0.6682, 0.5576], ["N", 0.8312, 0.0017, 0.5561], ["N", 0.667, 0.1714, 0.5556], ["N", 0.8319, 0.5052, 0.556], ["N", 0.9962, 0.834, 0.5551], ["N", 0.998, 0.3343, 0.5553], ["Ga", 0.1677, 0.6657, 0.5157], ["Ga", 0.3357, 0.002, 0.5161], ["Ga", 0.1696, 0.1699, 0.5158], ["Ga", 0.3338, 0.5006, 0.517], ["Ga", 0.4992, 0.8331, 0.5168], ["Ga", 0.5006, 0.3344, 0.5172], ["Ga", 0.6654, 0.6662, 0.5173], ["Ga", 0.8306, 0.9999, 0.5157], ["Ga", 0.6661, 0.1677, 0.5165], ["Ga", 0.8321, 0.5, 0.5165], ["Ga", 0.9986, 0.8314, 0.5151], ["Ga", 0.0002, 0.3332, 0.5161], ["N", 0.0, 0.5, 0.5031], ["N", 0.1667, 0.8333, 0.5031], ["N", 0.0, 0.0, 0.5031], ["N", 0.1667, 0.3333, 0.5031], ["N", 0.3333, 0.6667, 0.5031], ["N", 0.3333, 0.1667, 0.5031], ["N", 0.5, 0.5, 0.5031], ["N", 0.6667, 0.8333, 0.5031], ["N", 0.5, 0.0, 0.5031], ["N", 0.6667, 0.3333, 0.5031], ["N", 0.8333, 0.6667, 0.5031], ["N", 0.8333, 0.1667, 0.5031], ["Ga", 0.0, 0.5, 0.4634], ["Ga", 0.1667, 0.8333, 0.4634], ["Ga", 0.0, 0.0, 0.4634], ["Ga", 0.1667, 0.3333, 0.4634], ["Ga", 0.3333, 0.6667, 0.4634], ["Ga", 0.3333, 0.1667, 0.4634], ["Ga", 0.5, 0.5, 0.4634], ["Ga", 0.6667, 0.8333, 0.4634], ["Ga", 0.5, 0.0, 0.4634], ["Ga", 0.6667, 0.3333, 0.4634], ["Ga", 0.8333, 0.6667, 0.4634], ["Ga", 0.8333, 0.1667, 0.4634], ["N", 0.1667, 0.6667, 0.4504], ["N", 0.3333, 1.0, 0.4504], ["N", 0.1667, 0.1667, 0.4504], ["N", 0.3333, 0.5, 0.4504], ["N", 0.5, 0.8333, 0.4504], ["N", 0.5, 0.3333, 0.4504], ["N", 0.6667, 0.6667, 0.4504], ["N", 0.8333, 1.0, 0.4504], ["N", 0.6667, 0.1667, 0.4504], ["N", 0.8333, 0.5, 0.4504], ["N", 0.0, 0.8333, 0.4504], ["N", 1.0, 0.3333, 0.4504], ["Ga", 0.1667, 0.6667, 0.4108], ["Ga", 0.3333, 1.0, 0.4108], ["Ga", 0.1667, 0.1667, 0.4108], ["Ga", 0.3333, 0.5, 0.4108], ["Ga", 0.5, 0.8333, 0.4108], ["Ga", 0.5, 0.3333, 0.4108], ["Ga", 0.6667, 0.6667, 0.4108], ["Ga", 0.8333, 1.0, 0.4108], ["Ga", 0.6667, 0.1667, 0.4108], ["Ga", 0.8333, 0.5, 0.4108], ["Ga", 0.0, 0.8333, 0.4108], ["Ga", 1.0, 0.3333, 0.4108], ["N", 0.0, 0.5, 0.3978], ["N", 0.1667, 0.8333, 0.3978], ["N", 0.0, 0.0, 0.3978], ["N", 0.1667, 0.3333, 0.3978], ["N", 0.3333, 0.6667, 0.3978], ["N", 0.3333, 0.1667, 0.3978], ["N", 0.5, 0.5, 0.3978], ["N", 0.6667, 0.8333, 0.3978], ["N", 0.5, 0.0, 0.3978], ["N", 0.6667, 0.3333, 0.3978], ["N", 0.8333, 0.6667, 0.3978], ["N", 0.8333, 0.1667, 0.3978], ["Ga", 0.0, 0.5, 0.3581], ["Ga", 0.1667, 0.8333, 0.3581], ["Ga", 0.0, 0.0, 0.3581], ["Ga", 0.1667, 0.3333, 0.3581], ["Ga", 0.3333, 0.6667, 0.3581], ["Ga", 0.3333, 0.1667, 0.3581], ["Ga", 0.5, 0.5, 0.3581], ["Ga", 0.6667, 0.8333, 0.3581], ["Ga", 0.5, 0.0, 0.3581], ["Ga", 0.6667, 0.3333, 0.3581], ["Ga", 0.8333, 0.6667, 0.3581], ["Ga", 0.8333, 0.1667, 0.3581], ["N", 0.1667, 0.6667, 0.3451], ["N", 0.3333, 1.0, 0.3451], ["N", 0.1667, 0.1667, 0.3451], ["N", 0.3333, 0.5, 0.3451], ["N", 0.5, 0.8333, 0.3451], ["N", 0.5, 0.3333, 0.3451], ["N", 0.6667, 0.6667, 0.3451], ["N", 0.8333, 1.0, 0.3451], ["N", 0.6667, 0.1667, 0.3451], ["N", 0.8333, 0.5, 0.3451], ["N", 0.0, 0.8333, 0.3451], ["N", 1.0, 0.3333, 0.3451], ["H", 0.3333, 1.0, 0.3245], ["H", 0.1667, 0.1667, 0.3245], ["H", 0.3333, 0.5, 0.3245], ["H", 0.5, 0.8333, 0.3245], ["H", 0.6667, 0.6667, 0.3245], ["H", 0.6667, 0.1667, 0.3245], ["H", 0.8333, 0.5, 0.3245], ["H", 0.0, 0.8333, 0.3245], ["H", 1.0, 0.3333, 0.3245], ["Ga", 0.0007, 0.4989, 0.998], ["Ga", 0.1699, 0.832, 0.9975], ["Ga", 0.0001, 0.9959, 0.0067], ["Ga", 0.1667, 0.3275, 0.9981], ["Ga", 0.3315, 0.6643, 0.9998], ["Ga", 0.3396, 0.1628, 0.9995], ["Ga", 0.5009, 0.4989, 0.0004], ["Ga", 0.6618, 0.8255, 0.9996], ["Ga", 0.5018, 0.9968, 0.9976], ["Ga", 0.6675, 0.3315, 0.0058], ["Ga", 0.8319, 0.6696, 0.9996], ["Ga", 0.8428, 0.1665, 0.9975], ["N", 0.1661, 0.665, 0.0125], ["N", 0.3365, 0.9964, 0.0128], ["N", 0.17, 0.1636, 0.0127], ["N", 0.3312, 0.4947, 0.0124], ["N", 0.4991, 0.8305, 0.0129], ["N", 0.5019, 0.334, 0.0139], ["N", 0.6658, 0.6635, 0.0138], ["N", 0.8307, 0.9946, 0.0129], ["N", 0.6733, 0.1657, 0.0117], ["N", 0.8339, 0.5021, 0.0124], ["N", 0.0024, 0.8303, 0.0134], ["N", 0.0035, 0.3324, 0.0122], ["Ga", 0.167, 0.6669, 0.0518], ["Ga", 0.3336, 0.9986, 0.0519], ["Ga", 0.1689, 0.1685, 0.0529], ["Ga", 0.3325, 0.4996, 0.052], ["Ga", 0.4992, 0.8329, 0.0521], ["Ga", 0.4992, 0.3339, 0.0533], ["Ga", 0.6665, 0.6664, 0.0527], ["Ga", 0.831, 0.9992, 0.0529], ["Ga", 0.6672, 0.1643, 0.0523], ["Ga", 0.8352, 0.5019, 0.0526], ["Ga", 0.0011, 0.8314, 0.0531], ["Ga", 0.0008, 0.3337, 0.0517], ["N", 0.0, 0.5, 0.0656], ["N", 0.1667, 0.8333, 0.0656], ["N", 0.0, 0.0, 0.0656], ["N", 0.1667, 0.3333, 0.0656], ["N", 0.3333, 0.6667, 0.0656], ["N", 0.3333, 0.1667, 0.0656], ["N", 0.5, 0.5, 0.0656], ["N", 0.6667, 0.8333, 0.0656], ["N", 0.5, 0.0, 0.0656], ["N", 0.6667, 0.3333, 0.0656], ["N", 0.8333, 0.6667, 0.0656], ["N", 0.8333, 0.1667, 0.0656], ["Ga", 0.0, 0.5, 0.1053], ["Ga", 0.1667, 0.8333, 0.1053], ["Ga", 0.0, 0.0, 0.1053], ["Ga", 0.1667, 0.3333, 0.1053], ["Ga", 0.3333, 0.6667, 0.1053], ["Ga", 0.3333, 0.1667, 0.1053], ["Ga", 0.5, 0.5, 0.1053], ["Ga", 0.6667, 0.8333, 0.1053], ["Ga", 0.5, 0.0, 0.1053], ["Ga", 0.6667, 0.3333, 0.1053], ["Ga", 0.8333, 0.6667, 0.1053], ["Ga", 0.8333, 0.1667, 0.1053], ["N", 0.1667, 0.6667, 0.1183], ["N", 0.3333, 1.0, 0.1183], ["N", 0.1667, 0.1667, 0.1183], ["N", 0.3333, 0.5, 0.1183], ["N", 0.5, 0.8333, 0.1183], ["N", 0.5, 0.3333, 0.1183], ["N", 0.6667, 0.6667, 0.1183], ["N", 0.8333, 1.0, 0.1183], ["N", 0.6667, 0.1667, 0.1183], ["N", 0.8333, 0.5, 0.1183], ["N", 0.0, 0.8333, 0.1183], ["N", 1.0, 0.3333, 0.1183], ["Ga", 0.1667, 0.6667, 0.1579], ["Ga", 0.3333, 1.0, 0.1579], ["Ga", 0.1667, 0.1667, 0.1579], ["Ga", 0.3333, 0.5, 0.1579], ["Ga", 0.5, 0.8333, 0.1579], ["Ga", 0.5, 0.3333, 0.1579], ["Ga", 0.6667, 0.6667, 0.1579], ["Ga", 0.8333, 1.0, 0.1579], ["Ga", 0.6667, 0.1667, 0.1579], ["Ga", 0.8333, 0.5, 0.1579], ["Ga", 0.0, 0.8333, 0.1579], ["Ga", 1.0, 0.3333, 0.1579], ["N", 0.0, 0.5, 0.1709], ["N", 0.1667, 0.8333, 0.1709], ["N", 0.0, 0.0, 0.1709], ["N", 0.1667, 0.3333, 0.1709], ["N", 0.3333, 0.6667, 0.1709], ["N", 0.3333, 0.1667, 0.1709], ["N", 0.5, 0.5, 0.1709], ["N", 0.6667, 0.8333, 0.1709], ["N", 0.5, 0.0, 0.1709], ["N", 0.6667, 0.3333, 0.1709], ["N", 0.8333, 0.6667, 0.1709], ["N", 0.8333, 0.1667, 0.1709], ["Ga", 0.0, 0.5, 0.2106], ["Ga", 0.1667, 0.8333, 0.2106], ["Ga", 0.0, 0.0, 0.2106], ["Ga", 0.1667, 0.3333, 0.2106], ["Ga", 0.3333, 0.6667, 0.2106], ["Ga", 0.3333, 0.1667, 0.2106], ["Ga", 0.5, 0.5, 0.2106], ["Ga", 0.6667, 0.8333, 0.2106], ["Ga", 0.5, 0.0, 0.2106], ["Ga", 0.6667, 0.3333, 0.2106], ["Ga", 0.8333, 0.6667, 0.2106], ["Ga", 0.8333, 0.1667, 0.2106], ["N", 0.1667, 0.6667, 0.2235], ["N", 0.3333, 1.0, 0.2235], ["N", 0.1667, 0.1667, 0.2235], ["N", 0.3333, 0.5, 0.2235], ["N", 0.5, 0.8333, 0.2235], ["N", 0.5, 0.3333, 0.2235], ["N", 0.6667, 0.6667, 0.2235], ["N", 0.8333, 1.0, 0.2235], ["N", 0.6667, 0.1667, 0.2235], ["N", 0.8333, 0.5, 0.2235], ["N", 0.0, 0.8333, 0.2235], ["N", 1.0, 0.3333, 0.2235], ["H", 0.3333, 1.0, 0.2442], ["H", 0.1667, 0.1667, 0.2442], ["H", 0.3333, 0.5, 0.2442], ["H", 0.5, 0.8333, 0.2442], ["H", 0.6667, 0.6667, 0.2442], ["H", 0.6667, 0.1667, 0.2442], ["H", 0.8333, 0.5, 0.2442], ["H", 0.0, 0.8333, 0.2442], ["H", 1.0, 0.3333, 0.2442], ["O", 0.327, 0.6714, 0.6073], ["O", 0.2878, 0.5076, 0.6716], ["O", 0.848, 0.3121, 0.7199], ["Ca", 0.0662, 0.7679, 0.8074], ["O", 0.2578, 0.714, 0.816], ["Ca", 0.2972, 0.3049, 0.631], ["O", 0.3499, 0.5027, 0.9191], ["O", 0.4861, 0.4969, 0.6086], ["O", 0.6398, 0.7961, 0.9629], ["O", 0.8758, 0.1444, 0.9621], ["Ca", 0.0162, 0.9887, 0.7218], ["O", 0.0172, 0.2532, 0.9113], ["O", 0.3956, 0.1191, 0.8949], ["Ti", 0.9725, 0.4767, 0.8722], ["O", 0.052, 0.9571, 0.6802], ["Ca", 0.4058, 0.7025, 0.7055], ["O", 0.4653, 0.5563, 0.7272], ["O", 0.1496, 0.3362, 0.6065], ["O", 0.463, 0.8246, 0.6609], ["O", 0.8324, 0.804, 0.7532], ["O", 0.4448, 0.8074, 0.7506], ["O", 0.702, 0.7945, 0.8607], ["O", 0.0974, 0.2751, 0.7144], ["Ca", 0.1314, 0.4705, 0.9352], ["O", 0.5199, 0.0006, 0.9614], ["O", 0.9686, 0.6188, 0.7715], ["O", 0.819, 0.0174, 0.651], ["Ti", 0.5845, 0.8156, 0.8821], ["Ca", 0.4978, 0.1786, 0.6322], ["Ti", 0.2203, 0.0797, 0.8863], ["Ca", 0.9594, 0.1965, 0.8647], ["Ti", 0.0109, 0.6749, 0.6174], ["O", 0.5225, 0.0079, 0.6066], ["Ca", 0.8449, 0.1492, 0.6877], ["O", 0.3631, 0.9911, 0.7714], ["Ca", 0.6036, 0.6246, 0.8282], ["O", 0.6701, 0.8553, 0.6078], ["O", 0.0718, 0.5858, 0.9017], ["Ca", 0.4698, 0.891, 0.7963], ["Ti", 0.4652, 0.6295, 0.9443], ["O", 0.4531, 0.3282, 0.6624], ["Ti", 0.7005, 0.0208, 0.6265], ["O", 0.3301, 0.6458, 0.9622], ["O", 0.35, 0.4788, 0.8304], ["Ti", 0.7646, 0.1359, 0.8062], ["Ca", 0.3703, 0.2884, 0.827], ["Ca", 0.3453, 0.1527, 0.6926], ["Ca", 0.2345, 0.7735, 0.7452], ["Ca", 0.8831, 0.9282, 0.7965], ["O", 0.405, 0.7113, 0.8719], ["Ca", 0.3478, 0.0046, 0.9397], ["O", 0.7586, 0.5307, 0.7248], ["O", 0.3469, 0.2592, 0.7828], ["O", 0.9747, 0.6055, 0.8479], ["Ca", 0.8687, 0.8535, 0.6509], ["O", 0.1608, 0.2935, 0.9608], ["O", 0.8786, 0.9594, 0.9292], ["Ca", 0.2954, 0.465, 0.8738], ["O", 0.1036, 0.9729, 0.788], ["O", 0.3624, 0.9068, 0.7079], ["O", 0.1585, 0.1044, 0.9204], ["Ca", 0.5913, 0.7355, 0.7558], ["O", 0.6294, 0.9924, 0.8913], ["O", 0.1659, 0.8382, 0.9612], ["Ca", 0.9917, 0.668, 0.9371], ["O", 0.9933, 0.5112, 0.6047], ["O", 0.6651, 0.6699, 0.662], ["O", 0.8392, 0.7021, 0.9093], ["Ca", 0.5035, 0.6771, 0.6349], ["Ca", 0.8317, 0.3356, 0.6365], ["Ca", 0.5952, 0.1535, 0.8682], ["O", 0.0003, 0.3617, 0.6667], ["O", 0.384, 0.1823, 0.9645], ["Ca", 0.1583, 0.4994, 0.6328], ["O", 0.9873, 0.4974, 0.962], ["Ti", 0.2664, 0.0852, 0.7696], ["O", 0.839, 0.7067, 0.9633], ["O", 0.8337, 0.313, 0.793], ["O", 0.6546, 0.1215, 0.6548], ["Ca", 0.5555, 0.0417, 0.7402], ["O", 0.3627, 0.0096, 0.6616], ["O", 0.604, 0.0768, 0.8262], ["O", 0.1494, 0.8253, 0.6017], ["O", 0.2225, 0.2181, 0.8661], ["O", 0.5605, 0.2259, 0.7114], ["O", 0.2356, 0.124, 0.735], ["Ti", 0.0197, 0.1482, 0.9371], ["Ti", 0.3059, 0.576, 0.806], ["Ca", 0.569, 0.5097, 0.6937], ["O", 0.136, 0.9081, 0.8692], ["Ca", 0.2232, 0.7393, 0.8621], ["O", 0.4913, 0.689, 0.7975], ["Ca", 0.3284, 0.8541, 0.6279], ["O", 0.8213, 0.1667, 0.6059], ["O", 0.8434, 0.7258, 0.8174], ["Ca", 0.2886, 0.3685, 0.7477], ["Ti", 0.7358, 0.3698, 0.7058], ["O", 0.4983, 0.5048, 0.9628], ["O", 0.0457, 0.7909, 0.7262], ["Ti", 0.5045, 0.9799, 0.6797], ["O", 0.6021, 0.7407, 0.9156], ["Ca", 0.6547, 0.5002, 0.6353], ["Ca", 0.3534, 0.3105, 0.9362], ["Ti", 0.8921, 0.6803, 0.745], ["Ca", 0.1519, 0.827, 0.6848], ["O", 0.8913, 0.104, 0.8239], ["Ca", 0.792, 0.474, 0.8147], ["O", 0.8509, 0.6848, 0.6094], ["O", 0.637, 0.9852, 0.704], ["Ti", 0.1315, 0.4266, 0.6937], ["O", 0.8193, 0.3069, 0.8724], ["O", 0.7065, 0.0048, 0.7794], ["O", 0.0881, 0.6839, 0.6491], ["O", 0.1637, 0.5722, 0.7169], ["O", 0.6775, 0.349, 0.6075], ["O", 0.0959, 0.4341, 0.8586], ["Ca", 0.9874, 0.4186, 0.7575], ["O", 0.323, 0.1552, 0.6063], ["Ca", 0.893, 0.7565, 0.8644], ["Ca", 0.6836, 0.998, 0.9371], ["Ti", 0.7785, 0.7731, 0.9344], ["O", 0.2038, 0.4736, 0.7776], ["O", 0.5941, 0.4189, 0.8343], ["O", 0.7543, 0.4237, 0.6706]]}, "definitions": "The barrier for holes is the channel's valence edge less the insulator's, and that for electrons is the insulator's conduction edge less the channel's. By our own rule, the glass's valence edge passes over one filled level for every 20 anions, which in oxides usually puts it 0.2 to 0.7 eV under the highest, and with nitrogen can put it further. Its conduction edge passes over up to as many empty levels that are spread over fewer than ten atoms.", "run_times": ["r²SCAN and HSE06 on the channel's crystal (4 atoms): 11 s on 16 vCPUs (Intel Xeon).", "melt, quench and vibrations of the glass with PET-MAD, 6 runs (108 atoms): 2,183 to 3,921 s each on 4 vCPUs (AMD EPYC).", "r²SCAN relaxation of the glass in the DFT code, 6 runs (108 atoms): 169 to 1,045 s each on 16 vCPUs (Intel Xeon).", "levels of the glass in the DFT code, once with HSE06 and twice with dielectric-dependent PBE0, 6 runs (108 atoms): 362 to 1,057 s each on 16 vCPUs (AMD EPYC, Intel Xeon).", "melt and quench of the insulator on the channel with PET-MAD, 10 runs (292 atoms): 679 to 2,057 s each on 16 vCPUs (AMD EPYC, Intel Xeon).", "r²SCAN relaxation of the stack in the DFT code, 10 runs (382 atoms): 493 to 1,158 s each on 16 vCPUs (AMD EPYC, Intel Xeon)."]}